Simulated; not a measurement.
{"formula": "NiRu3As6P2", "space_group": "P2/m", "property": "electric field gradients and quadrupole couplings", "method": {"name": "r²SCAN", "program": "our DFT code", "known_error": "In our tests on 74 crystals, 83 quadrupole couplings of various elements lay typically 10% from the measured ones, and within 25% four times in five, though small ones can be far off."}, "notes": ["The gradients are for atoms at rest. Vzz is the tensor's principal value of largest size. A coupling is the size of eQVzz/h, for the isotope's tabulated quadrupole moment Q (Stone, IAEA, INDC(NDS)-0833, 2021). A site's number counts its element's sites in the structure's order.", "The gradient at Ni is less sure than the known error says. In our repeats of gradients over 0.3 × 10²¹ V/m² that passed our other checks, our DFT code's and VASP's sizes differed by over a quarter at 17 of 48 sites of Ni and 12 of 44 of Ir, against 4% of all others."], "caution": "Some of these results are doubtful; see the notes after them.", "values": {"sites": {"Ni": {"Vzz_1e21_V_per_m2": 2.3, "asymmetry": 0.78, "isotope": "61Ni", "quadrupole_coupling_size_MHz": 9.01, "highest_NQR_line_MHz": 4.94}, "Ru1": {"Vzz_1e21_V_per_m2": 15.8, "asymmetry": 0.78, "isotope": "101Ru", "quadrupole_coupling_size_MHz": 175, "highest_NQR_line_MHz": 48.1}, "Ru2": {"Vzz_1e21_V_per_m2": 13.8, "asymmetry": 0.84, "isotope": "101Ru", "quadrupole_coupling_size_MHz": 153, "highest_NQR_line_MHz": 41.6}, "As1": {"Vzz_1e21_V_per_m2": -12.3, "asymmetry": 0.91, "Vzz_axis": "at 80° to its shortest bond (to P)", "isotope": "75As", "quadrupole_coupling_size_MHz": 92.3, "highest_NQR_line_MHz": 52.1}, "As2": {"Vzz_1e21_V_per_m2": -17.8, "asymmetry": 0.25, "Vzz_axis": "towards a neighbouring Ru", "isotope": "75As", "quadrupole_coupling_size_MHz": 134, "highest_NQR_line_MHz": 67.8}, "As3": {"Vzz_1e21_V_per_m2": -16.8, "asymmetry": 0.59, "Vzz_axis": "at 88° to its shortest bond (to As)", "isotope": "75As", "quadrupole_coupling_size_MHz": 127, "highest_NQR_line_MHz": 66.9}, "P": {"Vzz_1e21_V_per_m2": -7.97, "asymmetry": 0.02}}}, "structure": {"cell": {"a": 5.29, "b": 3.014, "c": 12.111, "beta": 90.83}, "sites": [["Ni", "1a", 0, 0, 0], ["Ru", "1c", 0, 0, 0.5], ["Ru", "2n", 0.4829, 0.5, 0.7503], ["As", "2m", 0.1637, 0, 0.1863], ["As", "2n", 0.3154, 0.5, 0.9365], ["As", "2n", 0.3299, 0.5, 0.4323], ["P", "2m", 0.1724, 0, 0.6829]], "relaxed_in": "r²SCAN", "starting_structure": "a calculated one, made by putting other elements into a structure from the Materials Project or the Crystallography Open Database and relaxing it with the learned potential PET-OMat"}, "ground_state": {"method": "r²SCAN", "program": "our DFT code", "energy_above_hull_meV_per_atom": 38, "magnetic_order": "none"}, "notes_on_the_results": {"notes": ["By Löwdin's projections, As1's p orbital along the axis of Vzz holds 1.25 electrons, and the two across it 1.05 each on average; As2's p orbital along the axis of Vzz holds 1.29 electrons, and the two across it 1.06 each on average; As3's p orbital along the axis of Vzz holds 1.26 electrons, and the two across it 1.03 each on average. These counts move charge from anions to cations, so they compare only between sites with like neighbours, and to about 0.03 electron. In our tests such counts followed large changes of a gradient, but not always those of about 10%.", "At Ni, Ru1, Ru2 and P, a coarser mesh of k-points may change the gradient by up to a quarter, or by 0.04 × 10²¹ V/m² where it is small.", "Where the asymmetry is near 1, Vzz's sign and axis say little."]}, "run_times": {"this_property": ["Our DFT code, r²SCAN single point with electric field gradients, 2 runs (12 atoms): 22 s (432 k-points) and 33 s (1,008 k-points) on 16 vCPUs (AMD EPYC).", "Our DFT code, r²SCAN single point (12 atoms, 432 k-points): 23 s on 16 vCPUs (AMD EPYC).", "Together these used 21 vCPU-minutes."]}}